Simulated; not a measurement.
{"about": "The threshold displacement energy is the least kinetic energy that one atom of a crystal has to be given for a defect to be left behind. It decides which ions and electrons damage the crystal in plasma etching, ion implantation and electron microscopy, and it depends strongly on the direction of the kick.", "case": "O, bonded to 4 Al, in Al2O3 (corundum structure), kicked in one direction (about 3° off [1 0 −1 0], 39° from pointing at a bonded neighbour)", "series": ["Displacing O, bonded to 4 Al, in Al2O3 (corundum structure), as the kick's direction (indexed in hexagonal axes) changes", "Displacing an atom X, bonded to 4 A, in crystals A2X3 of the corundum structure, with the kick's direction fixed (about 3° off [1 0 −1 0], 39° from pointing at a bonded neighbour), as the crystal changes"], "method": "Born–Oppenheimer molecular dynamics in r²SCAN, in VASP (plane waves to 400 eV, the PAW files Al_GW, O_GW_new, the Γ point alone, no spin, and Gaussian smearing of 0.1 eV), in a cell of 190 atoms at the lattice constants of r²SCAN. One atom of the relaxed crystal is given the kick, and our own velocity Verlet integrator moves the atoms on VASP's forces. Friction on the half of the atoms that lie farthest from the kick stands in for the rest of the crystal. A trajectory ends once every atom is back on a site of its own element, though not necessarily its first one, or once the damage has stopped changing. What is left is then relaxed, and counts as damage if an atom is still out of place and the cell lies over 0.5 eV above the perfect one. The kick is raised in strides of 20%, or more while no atom gets far, and the first stride that leaves damage is halved. Where an atom first went over 1.8 bonds and came back, at under two thirds of the threshold, the kicks 9.5% on either side are tried too.", "limits": "The nuclei are classical and start at rest, with no thermal or zero-point motion, which would blur the threshold. The electrons stay in their lowest state without spin, so excited states and doping play no part. The cell as a whole is neutral, though a vacancy and an interstitial in it can take opposite charges. Damage counts as lasting if it's still there at the end, however small the barrier to its healing, so much of it may not survive at room temperature. A stronger kick doesn't always leave more damage, and a narrow window of damage can be missed between the kicks that were tried, or below them.", "tests_of_the_method": "The cell's size, the friction and the rules for ending a trajectory were tested without DFT, on 180 thresholds in eight classical models of Si, diamond, SiC, GaN, CdTe, quartz and MgO, against longer runs in cells of about 4,000 atoms with no friction, and with the damage relaxed in both. Of the thresholds for any damage, 60% were the same and 86% within 20%, but 8% differed by over a factor of 1.5, and those for a vacancy and an interstitial did about as well. In the same models a search in steps of 9.5% found a lower window of damage in a tenth of the cases, a median 30% lower. The PAW files' errors at short range are from two free atoms' energy in r²SCAN, in VASP at 400 eV, less that with all electrons, in PySCF. Of 24 relaxed vacancy–interstitial pairs that were drawn at random (in Al2O3, AlN, GaAs, Ge, MgO, Si3N4, SiC, SiGe, SiO2), and run for 0.5 ps at about 250 K, 24 lasted. ", "lab_check": "In oxides this method missed its check against measurements. It sets r²SCAN's least threshold for a vacancy and an interstitial, over 10 to 16 directions, against one study's least threshold for each atom, as measured by irradiation with electrons: Al in Al2O3, 16.4 against 18 eV (−9%, Radiation Effects 74, 181 (1983)); O in Al2O3, 21.6 against 76 eV (−72%, Radiation Effects 74, 181 (1983)); O in MgO, 19.7 against 49 eV (−60%, J. Chem. Phys. 90, 807 (1989)). Other measurements for O in Al2O3 run from 40 to 90 eV. The median error is 60%, against a pass mark of 25%. Of the 3 pairs whose measured values differ by a factor of 1.5 or more, 3 are in the right order, against a mark of 80%, and the error in their log ratios is 81% of those ratios' size, against a mark of 50%. That is 3 of the 6 atoms that were planned, and the rest were left out for their cost and their little use in chips. Our damage may be among any element and has to last only a picosecond or less, whereas a measurement is put down to one element, and sees only defects that last far longer. The cause of the miss isn't known. These lowest pairs were each run for 0.5 ps at about 280 K and at 890 K. That of O in Al2O3 healed in one of its two runs, but the next lowest, at 23.7 eV, lasted, as did the other two.", "crystal_in_r²SCAN": {"name": "Al2O3 (corundum structure)", "axes_in_which_directions_are_indexed_Å": {"a": [4.753, 0.0, 0.0], "b": [-2.376, 4.116, 0.0], "c": [0.0, 0.0, 12.973]}, "volume_per_atom_Å³": 8.46, "masses_Da": {"Al": 26.98, "O": 16.0}, "shortest_distance_between_the_supercell's_images_Å": 12.7, "the_struck_atom's_bonds_Å": {"Al": [1.85, 1.85, 1.97, 1.97]}, "the_struck_atom's_Bader_charge": -1.68, "mean_Bader_charges": {"Al": 2.52, "O": -1.68}}, "direction": {"name": "about 3° off [1 0 −1 0], 39° from pointing at a bonded neighbour", "unit_vector": [0.87, 0.491, 0.051], "atoms_near_its_line": [{"element": "Al", "ahead_Å": 0.17, "aside_Å": 1.84}, {"element": "Al", "ahead_Å": 1.43, "aside_Å": 1.18}, {"element": "O", "ahead_Å": 2.85, "aside_Å": 0.22}, {"element": "Al", "ahead_Å": 4.26, "aside_Å": 0.99}]}, "threshold_displacement_energy_in_r²SCAN": {"for_any_lasting_damage": {"eV": 37.4, "between_eV": [35.7, 39.1]}, "for_a_vacancy_and_an_interstitial": {"eV": 37.4, "between_eV": [35.7, 39.1]}, "about": "Each is the middle of the two kicks that it lies between. The second needs an empty site: one that is left over when as many sites as possible are each given an atom of their own, within 0.8 of their shortest bond, or 0.65 for an atom of another element that has a nearer site. The second is usually sought up to three times the first, or 153 eV. The first also counts switched bonds and swapped atoms, if they cost over 0.5 eV. Either counts damage among any of the crystal's elements, and not only the struck one."}, "kicks_tried_in_r²SCAN": [{"kick_eV": 11.9, "outcome": "no damage: the crystal healed", "farthest_move_of_the_struck_atom_Å": 1.31, "most_kinetic_energy_of_another_atom_eV": 1.4, "fs": 57, "steps": 27, "drift_in_energy_as_percent_of_the_kick": 1.4}, {"kick_eV": 14.3, "outcome": "no damage: the crystal healed", "farthest_move_of_the_struck_atom_Å": 1.45, "most_kinetic_energy_of_another_atom_eV": 1.6, "fs": 62, "steps": 30, "drift_in_energy_as_percent_of_the_kick": 1.3}, {"kick_eV": 17.2, "outcome": "no damage: the crystal healed", "farthest_move_of_the_struck_atom_Å": 1.63, "most_kinetic_energy_of_another_atom_eV": 2.4, "fs": 67, "steps": 34, "drift_in_energy_as_percent_of_the_kick": 1.3}, {"kick_eV": 20.6, "outcome": "no damage: the crystal healed", "farthest_move_of_the_struck_atom_Å": 1.88, "most_kinetic_energy_of_another_atom_eV": 3.2, "fs": 72, "steps": 39, "drift_in_energy_as_percent_of_the_kick": 1.0}, {"kick_eV": 24.8, "outcome": "no damage: the crystal healed", "farthest_move_of_the_struck_atom_Å": 2.52, "most_kinetic_energy_of_another_atom_eV": 3.4, "fs": 172, "steps": 76, "drift_in_energy_as_percent_of_the_kick": 1.6}, {"kick_eV": 29.7, "outcome": "no damage: the crystal healed", "farthest_move_of_the_struck_atom_Å": 3.25, "most_kinetic_energy_of_another_atom_eV": 3.1, "fs": 255, "steps": 104, "drift_in_energy_as_percent_of_the_kick": 1.2}, {"kick_eV": 32.6, "outcome": "no damage: the crystal healed", "farthest_move_of_the_struck_atom_Å": 3.31, "most_kinetic_energy_of_another_atom_eV": 3.9, "fs": 241, "steps": 113, "drift_in_energy_as_percent_of_the_kick": 0.1}, {"kick_eV": 35.7, "outcome": "no damage: the crystal healed", "farthest_move_of_the_struck_atom_Å": 3.38, "most_kinetic_energy_of_another_atom_eV": 5.2, "fs": 245, "steps": 113, "drift_in_energy_as_percent_of_the_kick": 1.9}, {"kick_eV": 39.1, "outcome": "damage (empty sites: 1 O; atoms between sites or sharing one: 2 O)", "farthest_move_of_the_struck_atom_Å": 3.46, "most_kinetic_energy_of_another_atom_eV": 6.8, "stored_energy_eV": 11.48, "fs": 243, "steps": 109, "drift_in_energy_as_percent_of_the_kick": 0.3}, {"kick_eV": 42.8, "outcome": "no damage: the crystal healed, after 4 O atoms had changed places", "farthest_move_of_the_struck_atom_Å": 3.58, "most_kinetic_energy_of_another_atom_eV": 8.6, "fs": 283, "steps": 126, "drift_in_energy_as_percent_of_the_kick": 0.2}, {"kick_eV": 51.4, "outcome": "no damage: the crystal healed", "farthest_move_of_the_struck_atom_Å": 4.03, "most_kinetic_energy_of_another_atom_eV": 13.2, "fs": 274, "steps": 134, "drift_in_energy_as_percent_of_the_kick": 0.3}, {"kick_eV": 56.3, "outcome": "damage (empty sites: 1 O; atoms between sites or sharing one: 2 O)", "farthest_move_of_the_struck_atom_Å": 4.89, "most_kinetic_energy_of_another_atom_eV": 16.1, "stored_energy_eV": 11.47, "fs": 317, "steps": 143, "drift_in_energy_as_percent_of_the_kick": -0.2}, {"kick_eV": 61.6, "outcome": "damage (empty sites: 1 O; atoms between sites or sharing one: 2 O)", "farthest_move_of_the_struck_atom_Å": 4.8, "most_kinetic_energy_of_another_atom_eV": 19.4, "stored_energy_eV": 11.47, "fs": 366, "steps": 161, "drift_in_energy_as_percent_of_the_kick": 0.2}], "course_of_the_weakest_damaging_kick_in_r²SCAN": {"kick_eV": 39.1, "columns": ["fs", "the struck atom's distance from its site, Å", "its kinetic energy, eV", "the cell's potential energy, eV"], "rows": [[2.59, 0.55, 35.7, 3.38], [3.64, 0.77, 32.38, 6.58], [5.84, 1.17, 25.79, 11.83], [8.29, 1.57, 22.37, 13.22], [12.37, 2.17, 15.8, 17.03], [19.0, 2.89, 7.53, 20.54], [28.59, 3.43, 1.38, 27.74], [42.74, 3.17, 2.07, 26.8], [63.41, 2.85, 1.24, 26.61], [93.7, 3.11, 0.18, 25.05], [140.7, 2.82, 0.46, 22.26], [211.24, 2.91, 0.13, 20.04]], "highest_potential_energy": {"eV": 27.92, "as_percent_of_the_kick": 71, "fs": 30.1, "the_struck_atom's_distance_from_its_site_Å": 3.45}, "most_kinetic_energy_of_another_atom": {"element": "O", "eV": 6.77, "fs": 16.3}, "closest_approaches_Å": {"Al–Al": 2.34, "Al–O": 1.32, "O–O": 1.18}, "error_of_the_PAW_files_for_two_free_atoms_that_close_as_percent_of_the_kick": {"Al–O": 0.2, "O–O": 0.4}}, "what_it_leaves_in_r²SCAN": {"kick_eV": 39.1, "the_struck_atom_ends": "on another site of its own element, 2.8 Å from its start", "empty_sites": [{"element": "O", "from_the_struck_atom's_site_Å": 0.0}], "atoms_out_of_place": 2, "those_atoms": [{"atom": "another O (number 6)", "moved_Å": 2.37, "nearest_site": "O", "from_that_site_Å": 0.74, "from_the_nearest_empty_site_or_its_periodic_image_Å": 4.83, "shares_that_site_with_number": 175, "neighbours_Å": [["O", 1.45], ["Al", 1.85], ["Al", 1.91], ["Al", 2.24]]}, {"atom": "another O (number 175)", "moved_Å": 0.73, "nearest_site": "O", "from_that_site_Å": 0.73, "from_the_nearest_empty_site_or_its_periodic_image_Å": 4.95, "shares_that_site_with_number": 6, "neighbours_Å": [["O", 1.45], ["Al", 1.85], ["Al", 1.92], ["Al", 2.23]]}], "atoms_that_took_a_like_atom's_site": 1, "stored_energy_eV": 11.48, "stored_as_percent_of_the_kick": 29}, "energies_by_method": {"about": "Single points in VASP, without spin, on the r²SCAN structures from the kick of 39.1 eV, each less the perfect cell's energy in the same method. They show how far the methods agree on the energies behind the threshold, and aren't thresholds themselves.", "potential_energy_of_its_highest_frame": {"r²SCAN": {"eV": 27.92}, "PBEsol": {"eV": 26.38, "percent_over_r²SCAN": -5.5}, "RPBE": {"eV": 27.21, "percent_over_r²SCAN": -2.5}, "HSE06": {"eV": 28.0, "percent_over_r²SCAN": 0.3}, "with_other_settings": {"r²SCAN on four k-points": {"eV": 27.95, "percent_over_r²SCAN": 0.1}, "r²SCAN at 900 eV, with the PAW files Al_GW, O_h_GW": {"eV": 27.81, "percent_over_r²SCAN": -0.4}}, "the_methods_agree_on_its_sign": true}, "energy_stored_in_the_relaxed_damage": {"r²SCAN": {"eV": 11.48}, "PBEsol": {"eV": 10.63, "percent_over_r²SCAN": -7.4}, "RPBE": {"eV": 10.93, "percent_over_r²SCAN": -4.8}, "HSE06": {"eV": 11.26, "percent_over_r²SCAN": -1.9}, "with_other_settings": {"r²SCAN on four k-points": {"eV": 11.5, "percent_over_r²SCAN": 0.2}, "r²SCAN at 900 eV, with the PAW files Al_GW, O_h_GW": {"eV": 11.46, "percent_over_r²SCAN": -0.2}}, "the_methods_agree_on_its_sign": true}, "spin": "In r²SCAN, a start from parallel moments on the atoms around the damage finds no lower state with spin."}, "projectiles_from_r²SCAN's_threshold_for_any_damage": {"about": "The least energy with which each could hand a free atom of this element 37.4 eV, in one head-on collision. These aren't a real ion's thresholds: it loses energy on its way in and pushes on several atoms at once, but in a compound can hand on more by way of another element's atom.", "ions_eV": {"H": 168.0, "He": 58.4, "B": 38.9, "F": 37.7, "Ar": 45.8, "As": 64.5, "Xe": 96.6}, "electron_keV": 224.0}, "structures": {"about": "Lengths are in Å, positions are Cartesian, and atoms are counted from 0.", "primitive_cell": {"symbols": ["Al", "Al", "Al", "Al", "O", "O", "O", "O", "O", "O"], "cell": [[2.3763, 1.3719, 4.3244], [-2.3763, 1.3719, 4.3244], [0.0, -2.7439, 4.3244]], "positions": [[0.0, 0.0, 8.4078], [0.0, 0.0, 4.5653], [0.0, 0.0, 11.0518], [0.0, 0.0, 1.9213], [-0.9205, -1.3719, 5.4054], [0.9205, 1.3719, 7.5676], [1.6484, -0.1112, 5.4054], [-1.6484, 0.1112, 7.5676], [-0.7279, 1.4831, 5.4054], [0.7279, -1.4831, 7.5676]]}, "struck_atom_of_the_primitive_cell": 4, "supercell_in_primitive_vectors": [[2, -3, 0], [-3, 0, 2], [0, 2, -3]], "struck_atom_of_the_supercell": {"number": 4, "starts_at": [-5.671, -4.116, -3.243]}, "supercell_after_the_kick_of_39.1_eV": {"symbols": ["Al", "Al", "Al", "Al", "O", "O", "O", "O", "O", "O", "Al", "Al", "Al", "Al", "O", "O", "O", "O", "O", "O", "Al", "Al", "Al", "Al", "O", "O", "O", "O", "O", "O", "Al", "Al", "Al", "Al", "O", "O", "O", "O", "O", "O", "Al", "Al", "Al", "Al", "O", "O", "O", "O", "O", "O", "Al", "Al", "Al", "Al", "O", "O", "O", "O", "O", "O", "Al", "Al", "Al", "Al", "O", "O", "O", "O", "O", "O", "Al", "Al", "Al", "Al", "O", "O", "O", "O", "O", "O", "Al", "Al", "Al", "Al", "O", "O", "O", "O", "O", "O", "Al", "Al", "Al", "Al", "O", "O", "O", "O", "O", "O", "Al", "Al", "Al", "Al", "O", "O", "O", "O", "O", "O", "Al", "Al", "Al", "Al", "O", "O", "O", "O", "O", "O", "Al", "Al", "Al", "Al", "O", "O", "O", "O", "O", "O", "Al", "Al", "Al", "Al", "O", "O", "O", "O", "O", "O", "Al", "Al", "Al", "Al", "O", "O", "O", "O", "O", "O", "Al", "Al", "Al", "Al", "O", "O", "O", "O", "O", "O", "Al", "Al", "Al", "Al", "O", "O", "O", "O", "O", "O", "Al", "Al", "Al", "Al", "O", "O", "O", "O", "O", "O", "Al", "Al", "Al", "Al", "O", "O", "O", "O", "O", "O"], "cell": [[11.8813, -1.3719, -4.3244], [-7.1288, -9.6036, -4.3244], [-4.7525, 10.9755, -4.3244]], "positions": [[-4.75, -2.74, -0.24], [-4.8, -2.83, -4.02], [-4.75, -2.75, 2.4], [-4.75, -2.74, -6.72], [-3.16, -2.9, -3.18], [-3.84, -1.37, -1.07], [-1.56, -2.2, -4.92], [-6.4, -2.64, -1.09], [-5.48, -1.27, -3.24], [-4.03, -4.23, -1.07], [-4.75, -5.48, 4.09], [-4.75, -5.49, 0.23], [-4.76, -5.5, 6.73], [-4.8, -5.43, -2.44], [-5.67, -6.86, 1.08], [-3.83, -4.12, 3.23], [-3.11, -5.6, 1.07], [-6.4, -5.37, 3.24], [-5.48, -4.01, 1.08], [-4.02, -6.97, 3.24], [-7.13, 1.37, -0.24], [-7.13, 1.37, -4.08], [-7.13, 1.36, 2.4], [-7.13, 1.36, -6.72], [-8.05, 0.0, -3.24], [-6.21, 2.74, -1.09], [-5.48, 1.25, -3.24], [-8.77, 1.48, -1.08], [-7.86, 2.85, -3.24], [-6.4, -0.11, -1.08], [2.37, -6.84, -0.24], [2.38, -6.85, -4.09], [2.38, -6.86, 2.4], [2.38, -6.87, -6.73], [1.46, -8.22, -3.25], [3.3, -5.48, -1.08], [4.02, -6.96, -3.25], [0.73, -6.74, -1.09], [1.64, -5.37, -3.25], [3.1, -8.3, -1.09], [0.0, -2.74, -0.24], [0.04, -2.69, -4.01], [0.0, -2.75, 2.4], [0.04, -2.79, -6.8], [-0.93, -4.11, -3.28], [0.93, -1.36, -1.06], [1.67, -2.84, -3.23], [-1.64, -2.63, -1.08], [-0.68, -1.2, -3.15], [0.72, -4.22, -1.09], [0.0, -5.51, 4.06], [0.0, -5.49, 0.23], [0.0, -5.51, 6.72], [-0.01, -5.48, -2.41], [-0.92, -6.86, 1.07], [0.93, -4.13, 3.22], [1.65, -5.59, 1.07], [-1.65, -5.39, 3.22], [-0.73, -4.01, 1.07], [0.73, -6.98, 3.23], [-2.38, 1.38, -0.23], [-2.38, 1.39, -4.09], [-2.38, 1.37, 2.41], [-2.37, 1.42, -6.72], [-3.29, -0.01, -3.25], [-1.46, 2.75, -1.08], [-0.73, 1.29, -3.24], [-4.02, 1.48, -1.08], [-3.11, 2.86, -3.24], [-1.65, -0.1, -1.06], [-2.39, -1.38, 4.07], [-2.38, -1.37, 0.25], [-2.42, -1.26, 6.71], [-2.38, -1.38, -2.39], [-3.29, -2.74, 1.08], [-1.46, -0.01, 3.25], [-0.73, -1.48, 1.09], [-4.03, -1.25, 3.23], [-3.11, 0.11, 1.09], [-1.64, -2.85, 3.24], [-4.75, 2.74, 4.09], [-4.75, 2.73, 0.24], [-4.76, 2.75, 6.73], [-4.75, 2.74, -2.41], [-5.67, 1.36, 1.08], [-3.83, 4.11, 3.24], [-3.1, 2.63, 1.08], [-6.4, 2.81, 3.25], [-5.48, 4.2, 1.08], [-4.02, 1.26, 3.24], [4.75, -2.75, -0.24], [4.75, -2.74, -4.08], [4.75, -2.74, 2.4], [4.75, -2.74, -6.73], [3.84, -4.11, -3.25], [5.67, -1.38, -1.08], [6.4, -2.86, -3.25], [3.11, -2.63, -1.08], [4.02, -1.26, -3.24], [5.48, -4.22, -1.08], [2.37, 1.37, -0.23], [2.38, 1.38, -4.09], [2.38, 1.38, 2.41], [2.37, 1.37, -6.73], [1.47, 0.02, -3.24], [3.29, 2.73, -1.08], [4.03, 1.26, -3.25], [0.73, 1.49, -1.07], [1.65, 2.86, -3.24], [3.11, -0.11, -1.08], [2.38, -1.37, 4.08], [2.38, -1.37, 0.25], [2.38, -1.37, 6.73], [2.38, -1.35, -2.39], [1.46, -2.74, 1.08], [3.29, 0.0, 3.25], [4.02, -1.48, 1.09], [0.73, -1.27, 3.26], [1.65, 0.11, 1.09], [3.11, -2.86, 3.24], [-0.01, 5.48, -0.25], [0.01, 5.49, -4.08], [-0.01, 5.49, 2.4], [0.0, 5.49, -6.73], [-0.92, 4.12, -3.24], [0.91, 6.85, -1.08], [1.65, 5.38, -3.24], [-1.65, 5.59, -1.08], [-0.73, 6.97, -3.24], [0.73, 4.01, -1.07], [0.0, 2.74, 4.09], [0.0, 2.74, 0.24], [0.0, 2.76, 6.73], [0.0, 2.75, -2.41], [-0.92, 1.37, 1.09], [0.91, 4.12, 3.24], [1.64, 2.64, 1.08], [-1.65, 2.85, 3.24], [-0.71, 4.23, 1.08], [0.73, 1.26, 3.25], [0.0, 0.02, 8.42], [-0.01, 0.0, 4.57], [0.0, 0.02, 11.08], [0.0, 0.0, 1.93], [-0.93, -1.38, 5.44], [0.92, 1.38, 7.57], [1.64, -0.11, 5.41], [-1.64, 0.2, 7.56], [-0.73, 1.49, 5.4], [0.73, -1.49, 7.57], [-2.38, 6.86, 4.08], [-2.37, 6.84, 0.22], [-2.37, 6.87, 6.73], [-2.38, 6.86, -2.41], [-3.28, 5.47, 1.08], [-1.46, 8.23, 3.24], [-0.72, 6.74, 1.08], [-4.02, 6.98, 3.24], [-3.09, 8.33, 1.07], [-1.65, 5.38, 3.24], [7.13, -1.39, 4.08], [7.12, -1.37, 0.24], [7.13, -1.38, 6.73], [7.13, -1.38, -2.4], [6.2, -2.74, 1.08], [8.04, 0.01, 3.25], [8.78, -1.45, 1.08], [5.48, -1.26, 3.25], [6.4, 0.11, 1.09], [7.83, -2.85, 3.22], [4.71, 5.37, -0.21], [4.75, 5.49, -4.1], [4.74, 5.49, 2.42], [4.75, 5.48, -6.74], [3.85, 4.12, -3.24], [5.56, 6.32, -1.56], [6.45, 5.32, -3.34], [3.08, 5.57, -1.05], [3.97, 7.0, -3.3], [5.49, 3.91, -1.07], [4.74, 2.75, 4.08], [4.76, 2.69, 0.24], [4.75, 2.74, 6.72], [4.76, 2.73, -2.4], [3.83, 1.36, 1.09], [5.67, 4.12, 3.23], [6.4, 2.63, 1.09], [3.1, 2.86, 3.24], [4.03, 4.19, 1.09], [5.48, 1.26, 3.24]]}}, "notes_on_the_results": {"doubts": ["The damage at 39.1 eV lies in a narrow window, since the next stronger kick that was tried, 42.8 eV, left none."]}, "run_times": ["r²SCAN relaxation of the crystal's own cell in VASP (10 atoms): 78 s on 16 vCPUs (AMD EPYC).", "r²SCAN relaxation in VASP (190 atoms): 475 s on 32 vCPUs (AMD EPYC).", "a leg of a r²SCAN trajectory in VASP, 32 runs (190 atoms): 542 to 3,886 s each on 32 vCPUs (AMD EPYC, Intel Xeon).", "r²SCAN relaxation after a trajectory, in VASP, 3 runs (190 atoms): 683 to 807 s each on 32 vCPUs (AMD EPYC, Intel Xeon).", "single points in VASP (r²SCAN, PBEsol, RPBE), 3 runs (190 atoms): 118 to 292 s each on 32 vCPUs (Intel Xeon).", "single point in VASP (r²SCAN), 7 runs (190 atoms): 162 to 545 s each on 32 vCPUs (AMD EPYC, Intel Xeon).", "single points in VASP (r²SCAN, HSE06), 3 runs (190 atoms): 746 to 910 s each on 32 vCPUs (AMD EPYC).", "r²SCAN single point in VASP, with Bader's charges by critic2 (190 atoms): 174 s on 32 vCPUs (AMD EPYC)."]}